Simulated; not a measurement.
{"formula": "Tl2CdGeTe4", "space_group": "I-42m", "property": "surface energy and band edges", "of": {"face": "(2 1 1)", "terminations": ["Te, with Tl (out of TlCd) at 0.82 Å and TlGe at 2.49 Å beneath it as cut", "Cd (out of TlCd), with Te at 0.34 Å, Te at 0.68 Å and Te at 1.50 Å beneath it as cut"]}, "method": {"name": "r²SCAN+rVV10 on a slab, with HSE06 for the band edges that are marked so", "program": "dft", "known_error": "We haven't tested such a face's values against measurement."}, "notes": ["The cut isn't flat, but goes round some atoms.", "The cut breaks 15.8 Tl–Te (3.50 to 3.68 Å) and 2.6 Cd–Te (2.85 Å) bonds per nm², besides 1.3 Tl–Tl (3.55 Å) contacts, for the two new faces together.", "The slab's two sides differ, so its energy and stress are their means, and any pair of numbers is in the order of the terminations.", "The slab is bare and stoichiometric. A learned potential (PET-OMat) chose its cut and starting positions, from which r²SCAN+rVV10 relaxed it, with its middle held. A reconstruction may have been missed."], "caution": "Some of these results are doubtful; see the notes after them.", "structure": {"cell": {"a": 8.443, "c": 7.102}, "sites": [["Tl", "4c", 0, 0.5, 0], ["Cd", "2a", 0, 0, 0], ["Ge", "2b", 0, 0, 0.5], ["Te", "8i", 0.174, 0.174, 0.2753]], "relaxed_in": "r²SCAN+rVV10", "starting_structure": "a measured one from the Crystallography Open Database", "slab": {"atoms": 48, "thickness_A": 20.0, "surface_cell": {"a": 6.95, "b": 11.03, "gamma": 97.8}}}, "values": {"mean_surface_energy_J_per_m2": 0.51, "ionisation_energy_eV": null, "electron_affinity_eV": null, "mean_tensile_surface_stress_averaged_over_directions_N_per_m": -0.1, "outer_atoms_move_out_from_slab_middle_A": [{"Te": 0.0}, {"Cd": -1.52}]}, "ground_state": {"method": "r²SCAN+rVV10", "program": "dft", "energy_above_hull_meV_per_atom": 0, "magnetic_order": "none"}, "notes_on_the_results": {"notes": ["Once relaxed, the slab seems to have an electric field inside, which tilts its levels from one face to the other. So its levels are unreliable, and aren't given as values.", "Relaxing forms new Cd–Te bonds of 2.80 Å in place of severed ones.", "It moves Cd atoms by up to 1.6 Å, so the values are of a face that has rearranged, and may no longer end as it was cut.", "The slab has a gap of at most 0.2 eV, because its faces have states of their own or charge passes between them. Moments or a larger reconstruction could widen the gap and lower the energy.", "The values leave out spin–orbit coupling, which takes the crystal's gap from 0.46 to 0.39 eV, and can move both band edges.", "Another cut of this face, which the learned potential puts about as low or lower, wasn't calculated to the end or failed a check.", "The remaining notes are on the crystal's structure and ground state.", "In r²SCAN+rVV10, a gap as narrow as this crystal's is often half the real one, or less."]}, "run_times": {"this_property": ["The learned potential PET-OMat, first guess at the structure, which DFT may not use (8 atoms): 10 s on 4 vCPUs (Intel Xeon).", "The learned potential PET-OMat, screening and relaxations of candidate slabs, 4 runs (at most 128 atoms): from 50 s (1 face) to 6.2 min (12 faces) on 16 vCPUs, summing to 9.8 min.", "r²SCAN+rVV10 relaxation in a fixed cell (24 atoms, 16 k-points, cell with vacuum, 4 steps): 2.4 min on 4 vCPUs (Intel Xeon 6975P-C).", "r²SCAN+rVV10 relaxation in a fixed cell, 5 runs (cell with vacuum): from 26 s (24 atoms, 12 k-points, 4 steps) to 1.9 min (48 atoms, 8 k-points, 7 steps) on 16 vCPUs, summing to 4.8 min.", "r²SCAN+rVV10 single point, 11 runs: from 20 s (32 atoms, 6 k-points, cell with vacuum) to 3.4 min (48 atoms, 40 k-points, cell with vacuum) on 16 vCPUs, summing to 13 min.", "r²SCAN+rVV10 single point, 9 runs: from 20 s (8 atoms, 128 k-points) to 17 min (48 atoms, 12 k-points, cell with vacuum) on 4 vCPUs, summing to 26 min.", "r²SCAN+rVV10 single point (48 atoms, 32 k-points, cell with vacuum): 7 s on one H100 GPU.", "r²SCAN+rVV10 single point with band energies, 3 runs (cell with vacuum): from 62 s (32 atoms, 25 k-points, bands at 20 k-points) to 2.3 min (48 atoms, 15 k-points, bands at 17 k-points) on 16 vCPUs (AMD EPYC), summing to 4.4 min.", "r²SCAN+rVV10 single point with band energies, 2 runs (8 atoms, bands at 1 k-point): 8 s (4×4×4 k-mesh) and 18 s (5×5×5 k-mesh) on 4 vCPUs.", "HSE06 single point with band energies (8 atoms, 4×4×4 k-mesh, bands at 5 k-points): 81 s on 16 vCPUs (AMD EPYC).", "HSE06 single point, 3 runs (cell with vacuum): from 90 s (24 atoms, 6 k-points) to 2.1 min (32 atoms, 6 k-points) on 16 vCPUs, summing to 5.2 min.", "Together these used 12 vCPU-hours and 7 s of an H100.", "These runs were for 5 cuts of its faces together."]}}